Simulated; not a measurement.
{"formula": "C14H12CdN4O5S2", "space_group": "C2/c", "property": "band gap", "method": {"name": "HSE06, without phonons or spin–orbit coupling, but for the values that name the coupling", "program": "dft", "known_error": "In our tests on 150 semiconductors to which it gave 1 to 4 eV, HSE06 missed the measured gap by 0.3 eV on average, and was up to about 1 eV too narrow in ionic ones."}, "notes": ["HSE06's band edges were sought on its k-mesh, at points where the ground state's bands lie at or near their edges, and where its own levels pointed to a narrower gap. So a place that symmetry doesn't fix is usually taken from those bands, and is only rough.", "Coordinates of k are in the reciprocal axes of the conventional cell."], "values": {"band_gap_eV": 3.32, "gap_type": "indirect, but nearly direct", "valence_top_at": "zone-boundary point k = (0.5, 0.5, −0.5)", "conduction_bottom_at": "near k = (0.66, 0, −0.47)", "least_direct_gap_eV": 3.35, "least_direct_gap_at": "zone-boundary point k = (0.5, 0.5, −0.5)", "band_gap_with_spin_orbit_eV": 3.3}, "structure": {"cell": {"a": 24.252, "b": 9.835, "c": 7.176, "beta": 91.37}, "sites": [["Cd", "4c", 0.25, 0.25, 0], ["C", "8f", 0.0497, 0.1304, 0.3923], ["C", "8f", 0.0718, 0.3723, 0.3329], ["C", "8f", 0.0859, 0.2355, 0.3157], ["C", "8f", 0.1071, 0.4697, 0.2646], ["C", "8f", 0.1346, 0.2017, 0.2268], ["C", "8f", 0.1549, 0.4276, 0.1796], ["C", "8f", 0.2175, 0.0767, 0.6116], ["O", "4e", 0, 0.6389, 0.25], ["O", "8f", 0.0078, 0.1601, 0.4788], ["O", "8f", 0.0642, 0.0041, 0.3611], ["N", "8f", 0.1681, 0.2962, 0.1593], ["N", "8f", 0.2396, 0.0226, 0.0619], ["H", "8f", 0.0031, 0.2997, 0.6449], ["H", "8f", 0.0338, 0.4023, 0.3974], ["H", "8f", 0.0372, 0.0573, 0.923], ["H", "8f", 0.0969, 0.4235, 0.7742], ["H", "8f", 0.1469, 0.0966, 0.2103], ["H", "8f", 0.1837, 0.5, 0.1229], ["S", "8f", 0.1866, 0.2141, 0.6813]], "relaxed_in": "r²SCAN+rVV10", "starting_structure": "a measured one from the Crystallography Open Database"}, "ground_state": {"method": "r²SCAN+rVV10", "program": "dft", "energy_above_hull_meV_per_atom": 228, "band_gap_eV": 2.5, "magnetic_order": "none"}, "notes_on_the_results": {"notes": ["The gap with spin–orbit coupling is HSE06's, less the 0.02 eV that the coupling takes from the gap in r²SCAN on this structure.", "The remaining notes are on the crystal's structure and ground state.", "Its volume ends 6% smaller than in the measured structure from which it began. The calculation leaves out thermal and zero-point expansion."]}, "run_times": {"this_property": ["HSE06 single point with band energies (76 atoms, 12 k-points, bands at 6 k-points): 47 s on 32 vCPUs (AMD EPYC).", "r²SCAN single point, 2 runs (76 atoms): 10 s (12 k-points) and 21 s (48 k-points) on 16 vCPUs (AMD EPYC).", "r²SCAN single point with band energies, 2 runs (76 atoms, 12 k-points): 23 s (bands at 35 k-points) and 36 s (bands at 60 k-points) on 16 vCPUs (AMD EPYC).", "r²SCAN+SOC single point with band energies (76 atoms, 12 k-points, with a search for the band edges over many further k-points): 41 s on 16 vCPUs (AMD EPYC).", "Together these used 60 vCPU-minutes.", "Of these, the runs added for a study of the band edges with spin–orbit coupling (methods run: r²SCAN, r²SCAN+SOC) used 35 vCPU-minutes.", "A calculation may also rest on runs that weren't added for it."]}}